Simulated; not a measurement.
{"formula": "Pb2ZrTiO6", "space_group": "R3m", "property": "point defect", "of": {"defect": "W on Pb's site", "site": ["Pb", "3a", 0, 0, 0.4975]}, "method": {"name": "HSE06 supercell at one k-point, with the atoms relaxed from where r²SCAN left them after a search in PBEsol, and corrected for its size, with r²SCAN's changes of energy in a larger supercell of 130 atoms", "program": "VASP 6.6.1, with our DFT code for the band gap and the permittivities, and pydefect 0.10.1 for the correction", "known_error": "Twelve levels of V to Ni in five semiconductors, none an oxide or halide, lay 0.2 eV too near the valence band on average and up to 0.75; those tests had no larger supercell, no relaxation in the hybrid and no 4d or 5d guest. This method failed a later check on impurities of many sorts, though it would have passed without the cases in Ge. It missed 11 of 52 measured levels, and we allowed at most a fifth. With each missed one put at a band edge, it was off by 17% of the gap on average, and a guess of mid-gap by 24%. That leaves out 54 more, which it hadn't settled or hadn't been run for. Of the 33 in hosts other than Ge it missed 2, and was off by 9%, against that guess's 24%."}, "notes": ["Each charge's spin was chosen at a k-point that splits degenerate levels, and in PBEsol unless another came close there, so a higher one may be the true one. Only the nearest neighbours are listed, so longer bonds may be left out. An element's sites are numbered in the order in which the structure lists them.", "In such a compound of Pb and Ti, HSE06's gap may be too wide as well as too narrow, and the levels' depths err with it.", "Spin–orbit coupling is left out, though it is strong in the 5d shell of W, so any level or spin that involves that shell is less sure.", "The remaining notes are on the crystal's structure and ground state.", "In a wide-gap oxide of Ti, V, Nb, Ta, Mo or W, the gap in r²SCAN is typically 0 to 15% below the measured edge of absorption, by our tests."], "caution": "Some of these results are doubtful; see the notes after them.", "structure": {"cell": {"a": 5.735, "c": 14.245}, "sites": [["Pb", "3a", 0, 0, 0], ["Pb", "3a", 0, 0, 0.4975], ["Zr", "3a", 0, 0, 0.7296], ["Ti", "3a", 0, 0, 0.2297], ["O", "9b", 0.1667, 0.8333, 0.2936], ["O", "9b", 0.1768, 0.8232, 0.7987]], "relaxed_in": "r²SCAN", "starting_structure": "a calculated one from the Materials Project"}, "values": {"host_band_gap_eV": 3.9, "stable_charges": null, "transition_levels": [{"charges": "+4/+3", "above_valence_band_eV": 2.34, "below_conduction_band_eV": 1.56}, {"charges": "+3/+2", "above_valence_band_eV": 3.11, "below_conduction_band_eV": 0.8}, {"charges": "+2/+1", "above_valence_band_eV": null, "below_conduction_band_eV": null}, {"charges": "+1/0", "above_valence_band_eV": null, "below_conduction_band_eV": null}], "capture_of_a_carrier": {"charge_before": 3, "captures": "hole", "zero_phonon_line_eV": 2.34, "relaxation_energy_eV": 1.03, "mean_phonon_energy_meV": 72, "huang_rhys_factor": 14.2, "classical_barrier_to_nonradiative_capture_eV": 0.42, "emission_peak_if_radiative_eV": 1.31, "emission_width_at_300_K_eV": 0.68}}, "ground_state": {"method": "r²SCAN", "program": "our DFT code", "energy_above_hull_meV_per_atom": 31, "magnetic_order": "none"}, "notes_on_the_results": {"notes": ["Charges from +4 to +2 were calculated, in a supercell of 60 atoms whose images lie 10.0 Å apart. There, at one mean-value k-point, away from Γ, VASP relaxed 49 defect structures with PBEsol, and then, with r²SCAN, the best at each charge that the defect held. A relaxation stops, often at its first step in the second functional, once it is predicted to gain under 4 meV more in the first or 8 meV in the second, and that gain is counted. One that runs out of steps may have up to 50 meV left. The size correction (after Kumagai and Oba) uses a static permittivity of 30 to 171 by axis. Each of two sites of Pb had its own search through the charges. The numbers here are for the site Pb2, on which the defect costs least in PBEsol at a charge of +4.", "VASP then relaxed the perfect cell and three of the defect's structures in HSE06, on the same lattice. The perfect cell's atoms moved by up to 0.03 Å, which gained 0.04 eV, and the defect's structures were given the same moves beforehand. The valence-band top is the perfect cell's highest level, moved by r²SCAN's step from its k-point to the true top. The gap of 3.90 eV is HSE06's by our DFT code on r²SCAN's structure, plus the 0.02 eV by which relaxing widened it at the cell's k-point. These values leave out spin–orbit coupling, which narrows the ground state's gap by 0.04 eV.", "With r²SCAN, VASP also relaxed the states that are stable or nearly so in a larger supercell, of 130 atoms whose images lie 12.8 Å apart, and corrected them likewise. That changed their energies by −0.07 eV at +4, −0.13 eV at +3 and +0.12 eV at +2. HSE06 wasn't run in that cell, and its energies at those charges are given the same changes. A still larger cell might move a level by up to as much again, either way.", "As the Fermi level rises through the gap, the defect's charge seems to go from +4 to +3, then +2, then +1, then 0. (+4/+3) lies 2.34 eV above the valence-band top and 1.56 eV below the conduction-band bottom. (+3/+2) lies 3.11 eV above the valence-band top and 0.80 eV below the conduction-band bottom. (+2/+1) isn't settled: at a charge of +1, its electron might trap itself in so polar a crystal, and no distortion that would trap it was calculated. (+1/0) isn't settled: at a charge of +1, its electron might trap itself in so polar a crystal, and no distortion that would trap it was calculated. It isn't known whether the defect can turn negative.", "Counting from the valence-band top, the study from r²SCAN's energies, in HSE06's gap of 3.88 eV on r²SCAN's structure, has (+4/+3) at 2.43 eV; (+3/+2) at 3.03 eV; (+2/+1) not settled; (+1/0) not settled. Not all of that study's levels are settled.", "At a charge of +4, it has 5 O at 1.70 to 1.93 Å, where Pb had 9 O at 2.45 to 2.92 Å (of which 4 O are now 3.20 to 4.15 Å away), and lies 1.0 Å off the site, and one O atom has moved 2.7 Å towards the defect's site. At a charge of +3, with one unpaired electron and 83% of the atoms' spin on one W, it has 5 O at 1.70 to 2.00 Å, where Pb had 9 O at 2.45 to 2.92 Å (of which 4 O are now 3.20 to 4.11 Å away), and lies 1.0 Å off the site, and one O atom has moved 2.6 Å towards the defect's site. At a charge of +2, it has 6 O at 1.70 to 3.10 Å, where Pb had 9 O at 2.45 to 2.92 Å (of which 3 O are now 3.40 to 4.26 Å away), and lies 1.1 Å off the site, and one O atom has moved 2.6 Å towards the defect's site.", "The defect's own relaxation in HSE06 gained 0.12 eV at +4, 0.13 eV at +3 and 0.11 eV at +2.", "At a charge of +3 the defect can capture a hole from the valence-band top, which frees 2.34 eV. The atoms then move, by 3.0 amu^½ Å in mass-weighted distance, and give 1.03 eV to phonons, so the emission peaks at 1.31 eV. Of that relaxation, 0.30 eV is the correction for the cell's size, mostly for the ions' polarisation beyond it. The motion and its forces are only those within the cell. By the forces that set off that motion, the phonons' mean energy is 72 meV, and so the Huang–Rhys factor is 14. That makes the band 0.64 eV wide at half its height in the cold, and 0.68 eV at 300 K. The two states' parabolas cross 0.42 eV up, which is the classical barrier to capture without light. Any error in HSE06's gap passes into these energies. Stiff modes rule the phonons' mean energy, so the Huang–Rhys factor is a lower bound. This isn't the light of a transition within W's own d or f shells, which wasn't calculated. In our one test, HSE06 put the emission of C in GaN 0.6 eV too low.", "At a charge of +4 and +2 at least one starting structure didn't settle, or rearranged the whole cell, and is left out. Where W has a partly filled d or f shell, its levels are less sure, since its starting structures and spins come from semilocal functionals, and a hybrid too can misplace such a shell.", "The levels on the other site are only for information, and are from r²SCAN's energies in the first supercell, counted from HSE06's valence-band top. On Pb1 it costs 0.28 eV more in mid-gap, and has (+4/+3) at 2.19 eV; (+3/+2) at 2.45 eV; (+2/0) at 2.97 eV; (0/−1) at 3.05 eV; (−1/−2) at 3.10 eV; (−2/−3) at 3.37 eV; (−3/−4) at 3.49 eV.", "This defect has no settled list of stable charges in HSE06 or DD-RSH-CAM, so the functionals aren't compared on those, or on whether it has donor or acceptor levels. Of the levels that can be compared, (+4/+3) differs most: r²SCAN, HSE06 and DD-RSH-CAM put it 63%, 60% and 56% of the way up their gaps, and differ by 7% of the gap. Levels that aren't settled in r²SCAN, HSE06 or DD-RSH-CAM are left out of this comparison, and the functionals may differ more on those. These results aren't independent: each hybrid starts from r²SCAN's structures and spins and tries no other charge, and r²SCAN takes HSE06's band edges.", "The remaining notes are on the crystal's structure and ground state.", "Another structure of this formula, one from the Materials Project in space group P4mm, lies 10 meV per atom below the crystal."]}, "run_times": {"this_property": ["Our DFT code, r²SCAN single point (10 atoms, 4×4×4 k-mesh): 6 s on 4 vCPUs (AMD EPYC).", "Our DFT code, HSE06 single point with band energies (10 atoms, 50 k-points, bands at 3 k-points): 34 s on 16 vCPUs (AMD EPYC).", "Our DFT code, r²SCAN single point with band energies (10 atoms, 5×5×5 k-mesh, bands at 4 k-points): 7 s on 4 vCPUs (AMD EPYC).", "Our DFT code, r²SCAN DFPT Γ-point phonons, permittivity and Born charges with their ground state (10 atoms, 4×4×4 k-mesh, further k-points of its own for the field's response): 17 s on 16 vCPUs (AMD EPYC).", "Our DFT code, r²SCAN DFPT Γ-point phonons with their ground state (10 atoms, 320 k-points): 36 s on 16 vCPUs (AMD EPYC).", "pydefect, finite-size charge corrections, 63 runs: 2 to 4 s each on 4 vCPUs, summing to 2.9 min.", "Its runs, timed or not, include those on the perfect crystal, and the semilocal search for the defect's structures."]}}